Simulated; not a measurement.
{"formula": "C13H13AgN4O3S", "space_group": "P-1", "property": "band gap", "method": {"name": "HSE06, without phonons or spin–orbit coupling, but for the values that name the coupling", "program": "dft", "known_error": "In our tests on 80 compounds of Cu or Ag, HSE06 missed the measured gap by 0.35 eV on average, and was usually too narrow."}, "notes": ["HSE06's band edges were sought on its k-mesh, at points where the ground state's bands lie at or near their edges, and where its own levels pointed to a narrower gap. So a place that symmetry doesn't fix is usually taken from those bands, and is only rough.", "Coordinates of k are in the reciprocal axes of the conventional cell."], "values": {"band_gap_eV": 2.95, "gap_type": "indirect", "valence_top_at": "zone-boundary point k = (0.5, 0, 0)", "conduction_bottom_at": "zone-boundary point k = (0.5, 0, −0.5)", "least_direct_gap_eV": 3.0, "least_direct_gap_at": "near k = (−0.33, 0.08, 0.22)", "band_gap_with_spin_orbit_eV": 2.93}, "structure": {"cell": {"a": 7.561, "b": 9.616, "c": 9.992, "alpha": 100.94, "beta": 90.21, "gamma": 104.96}, "sites": [["Ag", "2i", 0.1649, 0.0363, 0.4192], ["C", "2i", 0.0067, 0.2512, 0.1043], ["C", "2i", 0.0199, 0.1562, 0.192], ["C", "2i", 0.1183, 0.3948, 0.135], ["C", "2i", 0.1194, 0.7985, 0.0155], ["C", "2i", 0.1769, 0.7397, 0.4898], ["C", "2i", 0.2098, 0.6461, 0.5709], ["C", "2i", 0.2351, 0.4384, 0.2514], ["C", "2i", 0.2385, 0.3379, 0.3333], ["C", "2i", 0.3276, 0.7034, 0.6858], ["C", "2i", 0.3748, 0.9403, 0.6274], ["C", "2i", 0.4046, 0.2988, 0.881], ["C", "2i", 0.4155, 0.8533, 0.7142], ["C", "2i", 0.4567, 0.0862, 0.1683], ["O", "2i", 0.1235, 0.1453, 0.7207], ["O", "2i", 0.1618, 0.4094, 0.787], ["O", "2i", 0.3674, 0.3139, 0.6267], ["N", "2i", 0.1329, 0.1985, 0.3034], ["N", "2i", 0.2369, 0.9247, 0.0328], ["N", "2i", 0.2561, 0.8852, 0.5195], ["N", "2i", 0.3478, 0.9561, 0.1507], ["H", "2i", 0.0623, 0.9567, 0.8285], ["H", "2i", 0.0835, 0.7002, 0.3997], ["H", "2i", 0.1132, 0.4695, 0.0673], ["H", "2i", 0.1105, 0.7274, 0.0899], ["H", "2i", 0.1433, 0.5298, 0.5464], ["H", "2i", 0.323, 0.2724, 0.9667], ["H", "2i", 0.3248, 0.5484, 0.2804], ["H", "2i", 0.3261, 0.3665, 0.4259], ["H", "2i", 0.3495, 0.6314, 0.752], ["H", "2i", 0.437, 0.0575, 0.6465], ["H", "2i", 0.4508, 0.1567, 0.0957], ["H", "2i", 0.484, 0.2192, 0.8505], ["H", "2i", 0.4953, 0.4094, 0.9079], ["S", "2i", 0.2522, 0.2923, 0.7426]], "relaxed_in": "r²SCAN+rVV10", "starting_structure": "a measured one from the Crystallography Open Database"}, "ground_state": {"method": "r²SCAN+rVV10", "program": "dft", "energy_above_hull_meV_per_atom": 281, "band_gap_eV": 1.85, "magnetic_order": "none"}, "notes_on_the_results": {"notes": ["The gap with spin–orbit coupling is HSE06's, less the 0.02 eV that the coupling takes from the gap in r²SCAN on this structure."]}, "run_times": {"this_property": ["HSE06 single point with band energies (70 atoms, 18 k-points, bands at 8 k-points): 52 s on 32 vCPUs (AMD EPYC).", "r²SCAN single point, 2 runs (70 atoms): 11 s (18 k-points) and 23 s (60 k-points) on 16 vCPUs (AMD EPYC).", "r²SCAN single point with band energies, 3 runs (70 atoms, 18 k-points): from 18 s (bands at 15 k-points) to 32 s (bands at 80 k-points) on 16 vCPUs (AMD EPYC), summing to 73 s.", "r²SCAN+SOC single point with band energies (70 atoms, 18 k-points, with a search for the band edges over many further k-points): 37 s on 16 vCPUs (AMD EPYC).", "Together these used 66 vCPU-minutes.", "Of these, the runs added for a study of the band edges with spin–orbit coupling (methods run: r²SCAN, r²SCAN+SOC) used 38 vCPU-minutes.", "A calculation may also rest on runs that weren't added for it."]}}